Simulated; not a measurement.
{"formula": "BaTiNiP2", "space_group": "I-4m2", "property": "relaxed structure and formation energy", "method": {"name": "r²SCAN", "program": "dft", "known_error": "On compounds other than oxides and halides in our tests, it missed measured formation enthalpies by 0.06 eV per atom and volumes by 1.6% on average. Its competing phases and elements may have used any of our builds. Put on one zero, their energies agreed within 0.13 meV per atom in nine of ten, but about one magnetic run in fifty ended in another state."}, "notes": ["A learned potential took the relaxation's first steps, and DFT finished it. No distortion of lower symmetry was looked for, except any that an order of spins or orbitals brings, so the crystal may be unstable against one.", "The hull is built from a list of measured and predicted phases of these elements, in the same method. Most of those were relaxed by a learned potential and then loosely by DFT, which in a few left the potential's cell as it was.", "In our tests the cohesive energies of 22 transition metals missed by 0.4 eV per atom on average, and a compound carries its elements' errors in proportion.", "Our list of phases has no other structure of this formula, so none was compared."], "caution": "Some of these results are doubtful; see the notes after them.", "structure": {"cell": {"a": 3.934, "c": 13.05}, "sites": [["Ba", "2a", 0, 0, 0], ["Ti", "2c", 0, 0.5, 0.25], ["Ni", "2d", 0, 0.5, 0.75], ["P", "4e", 0, 0, 0.3516]], "relaxed_in": "r²SCAN", "before_relaxation": {"source": "a calculated one from the Alexandria database", "space_group": "I-4m2", "cell": {"a": 3.964, "c": 13.006}, "sites": [["Ba", "2a", 0, 0, 0], ["Ti", "2c", 0, 0.5, 0.25], ["Ni", "2d", 0, 0.5, 0.75], ["P", "4e", 0, 0, 0.3521]]}}, "values": {"formation_energy_eV_per_atom": -1.165, "energy_above_hull_meV_per_atom": 8, "cohesive_energy_eV_per_atom": 4.79, "band_gap_eV": 0.06, "gap_is_direct": false, "least_direct_gap_eV": 0.11, "density_g_per_cm3": 5.03, "volume_Å3_per_atom": 20.2, "magnetic_order": "none", "dimensions_of_bonding": 3, "is_polar": false, "nearest_neighbours_Å": {"Ni–P": 2.37, "Ti–P": 2.37, "Ba–P": 3.39}, "neighbours": {"Ba": "8 P at 3.39 Å [BaP₈ cube]", "Ti": "4 P at 2.37 Å and 4 Ni at 2.78 Å [TiP₄ tetrahedron]", "Ni": "4 P at 2.37 Å and 4 Ti at 2.78 Å [NiP₄ tetrahedron]", "P": "2 Ti at 2.37 Å, 2 Ni at 2.37 Å and 4 Ba at 3.39 Å"}, "shortest_distances_of_other_pairs_Å": {"Ba–Ti": 3.81, "Ba–Ni": 3.81, "Ba–Ba": 3.93, "Ti–Ti": 3.93, "Ni–Ni": 3.93}, "lowest_mixture_of_other_formulas": [{"formula": "TiNiP", "space_group": "Pnma", "share_of_atoms": 0.6, "formation_energy_eV_per_atom": -1.131, "structure_is_from": "the Materials Project"}, {"formula": "BaP", "space_group": "P-62m", "share_of_atoms": 0.4, "formation_energy_eV_per_atom": -1.236, "structure_is_by_analogy": true}], "energy_above_that_mixture_meV_per_atom": 8}, "notes_on_the_results": {"notes": ["With a gap as narrow as this crystal's, r²SCAN can put the wrong valley lowest, as it does in Ge.", "Through its 8 P, Ba shares faces with 4 Ba, edges with 4 Ba, 4 Ti and 4 Ni, and corners with 8 Ti and 8 Ni. Through its 4 P, Ti shares edges with 4 Ba and 4 Ni, and corners with 8 Ba and 4 Ti (Ti–P–Ti 112°). Through its 4 P, Ni shares edges with 4 Ba and 4 Ti, and corners with 8 Ba and 4 Ni (Ni–P–Ni 112°).", "The formation energy is relative to bcc Ba, ω-Ti (lower in r²SCAN than its usual form), ferromagnetic fcc Ni and black P (measured enthalpies usually start from red P or else from white P, which lies higher).", "No lower state came from starting with parallel or opposed spins.", "The band gap is indirect, from the zone-boundary point k = (0, 0, 1) to a point near k = (0, 0, 0.33). The least direct gap lies at a point near k = (0, 0, 0.5). Here k is in the reciprocal axes of the conventional cell.", "In r²SCAN, a gap as narrow as this crystal's is often half the real one, or less."]}, "run_times": {"relaxation_and_ground_state": ["The learned potential PET-OMat, first guess at the structure, which DFT may not use (5 atoms): 13 s on 4 vCPUs (AMD EPYC).", "r²SCAN single point, 10 runs: from 6 s (5 atoms, 392 k-points, light settings) to 23 s (10 atoms, 200 k-points, spin-polarised, light settings) on 4 vCPUs (AMD EPYC), summing to 1.8 min.", "r²SCAN single point (10 atoms, 288 k-points, spin-polarised, light settings): 19 s on 16 vCPUs (AMD EPYC).", "r²SCAN relaxation (5 atoms, 400 k-points, 5 steps): 11 s on 4 vCPUs (AMD EPYC).", "r²SCAN single point with band energies, 2 runs (5 atoms, 400 k-points): 8 s (bands at 25 k-points) and 17 s (bands at 211 k-points) on 4 vCPUs (AMD EPYC).", "Together these used 16 vCPU-minutes."]}}